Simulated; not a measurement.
{"reaction": "Ge2H6 + HF → GeH2(GeH3)F + H2", "what": "Exchange of H in digermane with HF, in the gas", "ligands": {"GeH3": "germyl"}, "about": "Each species is calculated as one uncharged molecule in vacuum, in its lowest form found, whatever its form in a real solid, liquid or vapour. Molecules are chosen to fill series, and some have never been made.", "series": ["Exchange of H in GeH3(GeH3) with a co-reactant, in the gas"], "method": {"program": "The DFT code, in Gaussian basis sets, with all electrons and scalar relativity (X2C).", "structures": "Shapes, conformers and spins were searched with the learned potential OrbMol-v2. The lowest few of each spin were then relaxed in PBE0-D3(BJ), which also gave the harmonic vibrations. That used x2c-TZVPPall on C and H, and the energies' basis on other atoms.", "energies": "Single points on those structures, each with a search for lower electronic states, in x2c-TZVPPall (quadruple zeta from K on) with added diffuse functions, and with no counterpoise correction. Open shells are unrestricted, and so is a singlet where that lowers it. Each species has the spin that is lowest in ωB97M-V, which is the main method. ωB97M(2) is a double hybrid.", "CCSD(T)": "On restricted Hartree–Fock orbitals, in x2c-TZVPPall, plus MP2's change on going to x2c-QZVPPall with added diffuse functions. Hf to Hg instead have cc-pwCVTZ-PP and cc-pwCVQZ-PP, with core potentials. The valence is correlated, with any shells just under it, and the rest is frozen. It isn't extrapolated to a complete basis.", "thermal_terms": "An ideal gas at 1 bar, of rigid rotors with PBE0-D3(BJ)'s unscaled harmonic vibrations. The entropy of modes under about 100 cm⁻¹ is damped by Grimme's formula. Only one conformer counts, so entropies and free energies of floppy molecules are rough. All the methods share these terms, and the spin–orbit shift.", "charges_and_bond_orders": "Intrinsic charges and spin populations come from the DFT code's own form of intrinsic atomic orbitals, and bond orders are Wiberg–Mayer indices in similar orbitals.", "spin_orbit_coupling": "Only degenerate radicals' first-order lowering is counted, from their PBE0 orbitals, or for a free atom from the DFT code's built-in PBE atom."}, "check_against_measurements": "On 30 measured exchange enthalpies (nearly all the mean, per ligand, of replacing all of a centre's halides, methyls or hydrides with HF or water), ωB97M-V is off by a mean of 5 kJ/mol (11%), and passes the marks that were set beforehand. Its changes between like molecules are 19% off, and 58 of the 58 clear ones have the right sign. The other methods' mean errors are PBE0-D3(BJ) 15% on 32, r²SCAN-D4 10% on 32, ωB97M(2) 9.7%, CCSD(T) 7.6%. Cases that the two ωB97M functionals were probably fitted to don't count for those.", "check_of_the_search": "Of 139 random reactions that were searched again, with 2.5 times the effort and other random starts, 0 of 263 species and 2 of 32 saddles came out over 4 kJ/mol lower. The largest fall in a barrier was 41 kJ/mol (13%). The reaction enthalpies moved by a mean of 0.1 kJ/mol (0.04%). That leaves out 1 whose repeat hadn't ended.", "products_less_reactants": {"enthalpy_at_298_K_kJ_per_mol": {"ωB97M-V": -36.1, "PBE0-D3(BJ)": -28.7, "r²SCAN-D4": -41.9, "ωB97M(2)": -35.9, "CCSD(T)": -30.3}, "agreement": "The 5 values agree on its sign. They span 13 kJ/mol, or 36% of ωB97M-V's.", "its_parts_kJ_per_mol": {"ωB97M-V electronic energy": -26.7, "spin–orbit shift": 0.0, "PBE0-D3(BJ) zero-point energy": -11.3, "heating to 298 K": 1.9}, "PBE0-D3(BJ)_entropy_at_298_K_J_per_mol_K": -6, "ωB97M-V_Gibbs_energy_at_1_bar_kJ_per_mol": {"298 K": -34, "500 K": -33, "700 K": -32}, "D3(BJ)_dispersion's_part_of_PBE0's_value_kJ_per_mol": -0.3}, "barrier": {"path": "One step, in the reactant's spin, in which one molecule of the co-reactant binds to the centre, and passes a hydrogen to the leaving ligand's donor atom. No other mechanism was searched, and one may be faster. Any complex of the two reactants isn't calculated here. Where a Lewis acid meets a base such as NH3 or H2O, the barrier from their complex can be higher by 100 kJ/mol or more.", "search": "It's the lowest found in 16 tries with the learned potential OrbMol-v2, refined in PBE0-D3(BJ). It was followed downhill to both sides in PBE0-D3(BJ) too.", "check_against_measurements": "This kind of step is unchecked, as the check had no such case. A check on 9 measured activation energies (of β-hydride elimination from alkyls of B, Al and Ga, and of the decay of SiH4, Si2H6 and GeH4) missed its marks, as only 5 gave a saddle in PBE0. With ωB97M-V added for such saddles, 9 of the same cases give one, and ωB97M-V is off by a mean of 10 kJ/mol (6.3%), and most on Si2H6, whose saddle lies under its products. Its changes between like molecules are 83% off, and too few are clear for a verdict.", "from_the_separate_reactants_to_the_saddle_without_tunnelling": {"enthalpy_at_298_K_kJ_per_mol": {"ωB97M-V": 154.8, "PBE0-D3(BJ)": 150.0, "r²SCAN-D4": 138.8, "ωB97M(2)": 161.3, "CCSD(T)": 171.2}, "agreement": "The 5 values agree on its sign. They span 32 kJ/mol, or 21% of ωB97M-V's.", "its_parts_kJ_per_mol": {"ωB97M-V electronic energy": 162.2, "spin–orbit shift": 0.0, "PBE0-D3(BJ) zero-point energy": -2.9, "heating to 298 K": -4.5}, "PBE0-D3(BJ)_entropy_at_298_K_J_per_mol_K": -115, "ωB97M-V_Gibbs_energy_at_1_bar_kJ_per_mol": {"298 K": 189, "500 K": 213, "700 K": 238}, "D3(BJ)_dispersion's_part_of_PBE0's_value_kJ_per_mol": -3.9}, "saddle_in_PBE0-D3(BJ)": {"imaginary_wavenumber_cm⁻¹": 1115, "breaking": [{"bond": "F–H", "length_Å": 1.285, "order": 0.24}, {"bond": "Ge–H", "length_Å": 1.861, "order": 0.35}], "forming": [{"bond": "H–H", "length_Å": 0.913, "order": 0.5}, {"bond": "Ge–F", "length_Å": 2.101, "order": 0.26}], "moving_hydrogen's_intrinsic_charge_e": 0.26, "centre's_intrinsic_charge_e": 0.56, "atoms_Å": "Ge 0.000 0.000 0.000; H -0.559 -1.268 -0.627; H 0.941 -0.424 1.155; H -1.097 0.318 1.470; Ge 1.056 1.691 -1.351; H 0.977 3.014 -0.599; H 2.525 1.314 -1.554; H 0.346 1.793 -2.692; F -1.772 1.046 -0.422; H -1.586 0.706 0.804"}}, "rates": {"method": "Transition-state theory for this one path, with no tunnelling or recrossing, for a free precursor molecule in 100 Pa of the co-reactant. It's capped where the step or its reverse would outrun the collisions of hard spheres 5 Å across. Where the two bind by over about 90 kJ/mol, most of the precursor can be held as their complex, and reacts more slowly than this. It's the forward rate alone, in the high-pressure limit, so a small molecule at a reactor's pressure can be far slower, and a surface far faster. The rates aren't checked against measurements, and an error of 10 kJ/mol changes one 8-fold at 300 °C. The methods share their entropies, whose error can be tenfold too, and isn't in the spread.", "200 °C": {"log10_of_the_rate_per_s": {"ωB97M-V": -13.2, "PBE0-D3(BJ)": -12.7, "r²SCAN-D4": -11.4, "ωB97M(2)": -13.9, "CCSD(T)": -15.0}, "spread_across_methods_in_powers_of_ten": 3.6, "in_ωB97M-V": {"set_by": "the saddle", "ΔH_kJ_per_mol": 154, "log10_of_the_prefactor_of_exp(−ΔH/RT)_per_s": 3.8}}, "300 °C": {"log10_of_the_rate_per_s": {"ωB97M-V": -10.2, "PBE0-D3(BJ)": -9.7, "r²SCAN-D4": -8.7, "ωB97M(2)": -10.8, "CCSD(T)": -11.7}, "spread_across_methods_in_powers_of_ten": 3.0, "in_ωB97M-V": {"set_by": "the saddle", "ΔH_kJ_per_mol": 154, "log10_of_the_prefactor_of_exp(−ΔH/RT)_per_s": 3.9}}, "400 °C": {"log10_of_the_rate_per_s": {"ωB97M-V": -8.1, "PBE0-D3(BJ)": -7.7, "r²SCAN-D4": -6.8, "ωB97M(2)": -8.6, "CCSD(T)": -9.3}, "spread_across_methods_in_powers_of_ten": 2.5, "in_ωB97M-V": {"set_by": "the saddle", "ΔH_kJ_per_mol": 154, "log10_of_the_prefactor_of_exp(−ΔH/RT)_per_s": 3.9}}}, "species": [{"species": "Ge2H6", "name": "digermane", "formula": "H6Ge2", "spin": "singlet", "starts_relaxed": {"by the learned potential": 16, "by DFT, until clearly higher": 4}, "in_PBE0-D3(BJ)": {"bonds_to_the_centre": [{"ligand": "H", "count": 3, "distances_Å": {"Ge–H": 1.528}, "bond_order": 0.97, "relaxed_force_constant_N_per_m": 267, "ligand's_intrinsic_charge_e": -0.07}, {"ligand": "GeH3", "count": 1, "distances_Å": {"Ge–Ge": 2.407}, "bond_order": 1.0, "relaxed_force_constant_N_per_m": 157, "ligand's_intrinsic_charge_e": 0.0}], "angles_degrees": {"Ge–Ge–H": [110], "H–Ge–H": [109]}, "centre's_charge_e": {"intrinsic": 0.21, "Bader": 1.01}, "dipole_moment_D": 0.0, "highest_filled_level_eV": -8.16, "orbital_gap_eV": 7.85, "zero_point_energy_kJ_per_mol": 121.1, "entropy_at_298_K_J_per_mol_K": 299, "strongest_harmonic_infrared_bands_[cm⁻¹,km/mol]": [[359, 33], [755, 451], [893, 123], [2136, 152], [2154, 460]], "atoms_Å": "Ge 0.000 0.000 0.000; H 0.716 -0.755 -1.120; H -1.397 0.384 -0.487; H -0.142 -0.933 1.202; Ge 1.244 1.969 0.609; H 1.383 2.902 -0.593; H 2.642 1.585 1.092; H 0.530 2.723 1.731"}}, {"species": "HF", "name": "hydrogen fluoride", "formula": "HF", "smiles": "F", "spin": "singlet"}, {"species": "GeH2(GeH3)F", "name": "fluoro(germyl)germane", "formula": "H5FGe2", "spin": "singlet", "starts_relaxed": {"by the learned potential": 16, "by DFT, until clearly higher": 4}, "in_PBE0-D3(BJ)": {"bonds_to_the_centre": [{"ligand": "H", "count": 2, "distances_Å": {"Ge–H": 1.53}, "bond_order": 0.94, "relaxed_force_constant_N_per_m": 266, "ligand's_intrinsic_charge_e": -0.09}, {"ligand": "GeH3", "count": 1, "distances_Å": {"Ge–Ge": 2.412}, "bond_order": 0.96, "relaxed_force_constant_N_per_m": 156, "ligand's_intrinsic_charge_e": 0.01}, {"ligand": "F", "count": 1, "distances_Å": {"Ge–F": 1.747}, "bond_order": 0.65, "relaxed_force_constant_N_per_m": 401, "ligand's_intrinsic_charge_e": -0.56}], "angles_degrees": {"F–Ge–Ge": [107], "F–Ge–H": [105], "Ge–Ge–H": [114], "H–Ge–H": [111]}, "centre's_charge_e": {"intrinsic": 0.74, "Bader": 1.35}, "dipole_moment_D": 2.26, "highest_filled_level_eV": -8.34, "orbital_gap_eV": 7.66, "zero_point_energy_kJ_per_mol": 108.3, "entropy_at_298_K_J_per_mol_K": 335, "strongest_harmonic_infrared_bands_[cm⁻¹,km/mol]": [[667, 179], [755, 274], [2133, 116], [2146, 136], [2170, 140]], "atoms_Å": "Ge 0.000 0.000 0.000; H 0.555 0.188 1.414; H -0.150 1.350 -0.706; Ge 1.151 -1.674 -1.300; H 1.157 -2.998 -0.543; H 2.591 -1.216 -1.530; H 0.456 -1.848 -2.646; F -1.632 -0.581 0.224"}}, {"species": "H2", "name": "hydrogen", "formula": "H2", "smiles": "[H][H]", "spin": "singlet"}], "run_times": ["search over shapes, conformers and spins, with the learned potential OrbMol-v2, 4 runs (2 to 8 atoms): 10 to 30 s each on 4 vCPUs (AMD EPYC).", "PBE0-D3(BJ) relaxations and vibrations, in the DFT code, 4 runs (2 to 8 atoms): 3 to 363 s each on 4 vCPUs (AMD EPYC).", "single points in four functionals, with PBE0's charges and bond orders, in the DFT code, 5 runs (2 to 10 atoms): 9 to 82 s each on 4 vCPUs (AMD EPYC).", "CCSD(T) in a triple-zeta basis, and MP2 in a quadruple-zeta one, in the DFT code, 2 runs (8 atoms): 24 to 41 s each on 8 vCPUs (AMD EPYC, Intel Xeon).", "CCSD(T) in a triple-zeta basis, and MP2 in a quadruple-zeta one, in the DFT code, 2 runs (2 atoms): 3 s each on 4 vCPUs (AMD EPYC).", "search for the saddle point, with the learned potential OrbMol-v2 (10 atoms): 121 s on 4 vCPUs (AMD EPYC).", "PBE0-D3(BJ) saddle search and vibrations, in the DFT code (10 atoms): 420 s on 4 vCPUs (AMD EPYC).", "CCSD(T) in a triple-zeta basis, and MP2 in a quadruple-zeta one, in the DFT code (10 atoms): 31 s on 16 vCPUs (AMD EPYC)."]}